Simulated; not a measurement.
{"property": "XPS core-level shifts at a defect", "host": "rutile TiO₂", "formula": "TiO2", "space_group": "P4_2/mnm", "defect": "Ag on a site of Ti", "symbol": "Ag_Ti(+1)", "charge": 1, "series": ["Core-level shifts of the host's atoms around a guest on a site of Ti in rutile TiO₂"], "method": "Every value is calculated by DFT, and not measured, in the plane-wave PAW program VASP 6.6.1. The cell has 144 sites, on a lattice from r²SCAN in our DFT code, with one mean-value k-point, a cutoff of 410 eV and the PAW files Ag, O and Ti_sv. The start is the lowest state of this charge in an earlier search of many sites, shapes and spins, in r²SCAN and HSE06. Its relaxation is in the meta-GGA r²SCAN, as a closed shell. That state's bonds, charges and core levels are used to choose at most three atoms, within 5.5 Å of the defect. On that structure, r²SCAN, the screened hybrid HSE06 and the GGA PBEsol give each one's binding energy as the difference of two total energies (ΔSCF), without and with a whole core hole. Its electron leaves the cell, the valence electrons relax, and the atoms and the other core electrons are held. The hole has no spin, and there is no spin–orbit coupling. Such an energy holds a constant of the PAW file, so only its shift is given, from a reference in the same supercell. Our own code aligns each cell with the perfect one by its far atoms' core levels, and takes out the potential of a charged defect's images, as Kumagai and Oba's point charges (Phys. Rev. B 89, 195205) in the crystal's calculated static permittivity. Bader charges are from critic2, with the smooth valence density summed in the whole density's basins, so they can differ from all-electron ones. The warm-ups start from neutral atoms' density, which in a charged cell draws a harmless warning from VASP's mixer (BRMIX).", "definitions": "A positive shift is to a higher binding energy. It's that between two peaks of one sample, with one Fermi level, in the limit of few defects. A defect that moves the Fermi level also moves all the peaks together, which isn't counted. A charged defect's own potential is counted, with no screening by free carriers or by a nearby defect of the other sign. The initial-state part is from the Kohn–Sham core level in the ground state, and the screening part is the rest, which is negative where the electrons screen the hole better than at the reference. The final state is the one that an SCF with a closed shell reached, and there are no satellites, widths or intensities. Few atoms lie beside a dilute defect, so a shift doesn't show that its peak could be seen. A small v is a vacancy.", "lab_check": "This method missed its lab check, whose mark was a mean miss of 25%. On 36 shifts of a host's atom with one or two known bonds changed, r²SCAN's mean miss was 0.63 eV, or 56% of the measured shifts' mean size (59% in HSE06 and 52% in PBEsol). Of the 34 that were measured at 0.3 eV or more, it gave 33 the right sign and 1 almost no shift, but it gave the smaller shift of Si–H in silicon the wrong sign. All are lines of O, C, Si, Ge or As, so no metal's line was checked, and none was measured at a lone defect in a bulk crystal. They are of the same bond at a surface, at an interface or in a film, where its strain, screening and charge differ. Our shift was too large in 13 of the 14 where our defect was charged (mostly O–H), and too small in 15 of the 22 where it was neutral. On 6 shifts between two forms of a guest, mostly in heavily doped or implanted samples, r²SCAN's mean miss was 2.55 eV (89%), with every sign right. Most of that miss is from two shifts in SiO₂ between forms of opposite charge, which it made about 2.5 times too large.", "known_error": "In our tests in r²SCAN, a cell about twice as large moved 35 shifts at 16 charged defects by a mean 0.02 eV (1.5% of their mean size) and at most 0.08, and 12 shifts at 6 neutral ones by a mean 0.04 eV (6%) and at most 0.15, at a deep defect in silicon. A cutoff of 600 eV with harder PAW files for the light elements moved 20 shifts by a mean 0.01 eV (0.7%). Like atoms' core levels in the perfect cells differ by up to 0.04 eV, and mostly by under 0.01, so a shift of under 0.1 eV means little. Searching 47 defects again, with three times the random moves, found a state that was over 0.1 eV lower at 5 of their 154 stable charges (3%), all in oxides.", "notes": ["In the search for starts, the same atoms had a lower state as another defect, so this one is metastable."], "lines": [{"line": "Ag 3d", "atom": "Ag1", "which": "the defect's own Ag", "neighbours_in_r²SCAN": "6 O at 1.99 to 2.00 Å", "Bader_charge_in_r²SCAN_e": 1.53, "against": "the line of Ag_Ti(-3) in the same crystal", "no_value": {"r²SCAN": "With the core hole, the electrons didn't pass our tests of convergence."}}, {"line": "O 1s", "atom": "O4", "which": "the O whose bonds the defect changes most, or one of several such, which is on or near a site of its own, 2.0 Å from the nearest part of the defect", "neighbours_in_r²SCAN": "2 Ti at 1.95 to 2.01 Å and 1 Ag at 2.00 Å", "Bader_charge_in_r²SCAN_e": -0.98, "against": "the line of O in the perfect crystal", "note": "With the hole the lowest empty level lies only 0.03 eV in r²SCAN above the highest filled one, at this k-point, and the far atoms feel only part of the charge that they do of a hole in the perfect crystal (56% in r²SCAN). So some charge may have fallen towards that hole, or another final state may lie close by, and this shift is less sure.", "shift_eV": {"r²SCAN": 0.04, "HSE06": 0.14}, "no_value": {"PBEsol": "With the core hole, the far atoms feel about half of the usual charge or less, by a rough test of ours. So unless a filled defect level is only polarised, the valence band may have given the defect much of an electron, leaving a hole spread over the cell, whose energy this cell can't give."}, "agreement_between_methods": "The two methods don't settle the sign, as at least one is within 0.1 eV of zero. They span 0.10 eV.", "parts_in_r²SCAN_eV": {"initial_state": 0.63, "screening": -0.59}, "alignment_and_images_included_in_r²SCAN_eV": -0.02, "reference_sites_in_r²SCAN": [{"neighbours": "3 Ti at 1.95 to 1.98 Å", "Bader_charge_e": -1.17}]}], "structure_in_r²SCAN": {"shape": "One Ag lies on a 6-fold site of Ti, with 6 O at 1.99 to 2.00 Å.", "largest_force_eV_per_Å": 0.03, "triplet_above_the_closed_shell_at_this_structure_and_k_point_eV": 0.73, "nearest_and_most_shifted_atoms": {"columns": "atom, x, y and z (Å from the defect's middle), Bader charge (e), and initial-state shift (eV; Ag 3d, O 1s and Ti 2p) from its own site in the perfect crystal, or for one of the defect's own atoms from its reference", "rows": ["Ag1 0.000 0.000 0.000 +1.53 +6.97", "O2 -1.408 1.409 -0.001 -0.99 +0.64", "O3 1.408 -1.409 0.000 -0.99 +0.64", "O4 -0.912 -0.911 -1.530 -0.98 +0.63", "O5 0.912 0.911 -1.531 -0.98 +0.63", "O6 -0.913 -0.910 1.531 -0.98 +0.63", "O7 0.911 0.912 1.531 -0.98 +0.63", "Ti8 0.007 -0.004 3.001 +2.35 -0.03", "Ti9 -0.005 0.001 -3.001 +2.35 -0.03", "O10 1.398 3.191 0.000 -1.16 +0.00", "O11 -1.398 -3.191 0.000 -1.16 +0.00", "O12 3.193 1.398 0.001 -1.16 +0.00", "O13 -3.193 -1.399 0.000 -1.16 +0.00", "O14 -1.401 1.401 2.967 -1.16 +0.02", "O15 1.401 -1.401 -2.967 -1.16 +0.01", "O16 1.403 -1.402 2.966 -1.16 +0.01", "O17 -3.700 0.900 1.480 -1.17 -0.09", "O18 3.701 -0.901 -1.480 -1.17 -0.09"]}, "references": {"Ag_Ti(-3)": "One Ag lies on a 6-fold site of Ti, with 6 O at 2.13 to 2.27 Å."}, "primitive_cell_Å": ["0.0000 0.0000 2.9532", "4.5962 0.0000 0.0000", "0.0000 4.5962 0.0000"], "supercell_matrix": [[3, 0, 2], [-3, 2, 0], [-3, 0, 2]], "nearest_image_Å": 12.8}, "run_times": ["r²SCAN relaxation in VASP, with core levels and a triplet's single point, 2 runs (144 atoms): 617 to 1,143 s each on 16 vCPUs (AMD EPYC, Intel Xeon).", "r²SCAN relaxation of the perfect cell in VASP, with core levels and Bader charges (144 atoms): 364 s on 16 vCPUs (AMD EPYC).", "r²SCAN single point in VASP, and its Bader charges in critic2, 3 runs (144 atoms): 256 to 379 s each on 16 vCPUs (AMD EPYC).", "r²SCAN single points without a core hole and with each, in VASP, from a semilocal warm-up, 3 runs (144 atoms): 360 to 3,430 s each on 16 vCPUs (AMD EPYC, Intel Xeon).", "HSE06 single point without a core hole, in VASP, from a semilocal warm-up, 2 runs (144 atoms): 1,657 to 3,069 s each on 16 vCPUs (AMD EPYC).", "HSE06 single point with a core hole, in VASP, from a semilocal warm-up, 2 runs (144 atoms): 1,598 to 3,038 s each on 16 vCPUs (AMD EPYC).", "PBEsol single points without a core hole and with each, in VASP, from a semilocal warm-up, 2 runs (144 atoms): 265 to 2,090 s each on 16 vCPUs (AMD EPYC).", "PBEsol single point without a core hole, in VASP, from a semilocal warm-up (144 atoms): 177 s on 16 vCPUs (AMD EPYC)."]}